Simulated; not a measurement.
{"formula": "CsKV2Cl8", "space_group": "R-3", "property": "magnetic ground state among collinear orders", "method": {"name": "r²SCAN+U+rVV10 (U = 1 eV on V)", "program": "dft", "known_error": "On oxides and halides with a U in our tests, it told rightly whether a magnet has a net moment or is an antiferromagnet in 158 of 184, missed measured ordered moments by 0.3 μB on average, and gave an order to 10 of 11 that really have none. Its competing phases and elements may have used any of our builds. Put on one zero, their energies agreed within 0.13 meV per atom in nine of ten, but about one magnetic run in fifty ended in another state."}, "notes": ["The moments are spins alone, and a site's is that within a sphere whose radius is about 0.4 of its atom's shortest bond.", "In our tests on five chlorides and bromides, the gap in r²SCAN with a U was up to 1.5 eV too narrow."], "caution": "Some of these results are doubtful; see the notes after them.", "structure": {"cell": {"a": 6.731, "c": 28.022}, "sites": [["Cs", "3a", 0, 0, 0], ["K", "3b", 0, 0, 0.5], ["V", "6c", 0, 0, 0.2548], ["Cl", "6c", 0, 0, 0.3345], ["Cl", "18f", -0.0037, 0.3809, 0.4375]], "relaxed_in": "r²SCAN+U+rVV10 (U = 1 eV on V)", "starting_structure": "a calculated one from the Alexandria database"}, "values": {"magnetic_order": "ferromagnetic", "kind_of_order_is_decided_in_this_method": false, "net_moment_μB_per_formula_unit": 4.0, "magnetisation_T": 0.13, "site_moments_μB": {"V": 1.66}, "list_of_orders": [{"order": "parallel spins", "energy_meV_per_magnetic_atom": 0}, {"order": "spins opposed in none of the V–V pairs at 5.87 Å and all at 6.28 Å", "energy_meV_per_magnetic_atom": 0.0}, {"order": "spins opposed in all of the V–V pairs at 5.87 Å and none at 6.28 Å", "energy_meV_per_magnetic_atom": 0.1}, {"order": "spins opposed in all of the V–V pairs at 5.87 Å and all at 6.28 Å", "energy_meV_per_magnetic_atom": 0.1}]}, "ground_state": {"method": "r²SCAN+U+rVV10", "program": "dft", "energy_above_hull_meV_per_atom": 86}, "notes_on_the_results": {"notes": ["By their coarse meshes of k-points, the list's energies can be several meV off.", "The lowest orders that were compared lie within 1 meV per magnetic atom of each other, so in this method the crystal would order only below about 10 K, if at all, unless other pairs of spins couple more strongly.", "The magnetic order is undecided, since the lowest states are too close to rank with confidence. One of them has opposed spins and no net moment, and the values are for another.", "This is the lowest state found from nine collinear starts. The list's distances and energies, per V, are from rougher runs with fewer k-points, on the structure relaxed from parallel spins. With the full k-points, and relaxed only where that promised a gain, the best other state lies within 0.1 meV per V of it. The gap depends on the order: in r²SCAN+U+rVV10 and on the same k-points, another state, with opposed spins and no net moment, has a gap that is 0.05 eV wider. In the rougher runs, an opposed order at +0.1 meV per V has a gap in r²SCAN+U+rVV10 that is 0.10 eV wider than parallel spins'. The list leaves out further states, from +0.4 up.", "The electrons with a U may settle in several states, and this is the lowest that a search found in this cell."]}}